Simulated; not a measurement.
{"formula": "Gd4GeO8", "space_group": "Pnma", "property": "lattice thermal conductivity", "of": {"temperature_K": 300}, "method": {"name": "the phonons' Boltzmann equation with three-phonon, four-phonon and isotope scattering but none by spins, and wave-like tunnelling between branches, on forces from r²SCAN", "program": "The DFT code, phono3py 4.13 and FourPhonon 1.3, with our own scripts for the force constants", "known_error": "In our test of r²SCAN near 300 K on 44 crystals that are bonded in three dimensions, it lay typically 13% above single crystals' measured values and 50% above polycrystals', and one in ten was off by a factor of 2. None of those was a metal or a magnet, or held hydrogen."}, "notes": ["The crystal is taken as perfectly ordered, and any mixing of its elements on one kind of site, as in a solid solution, would usually lower the conductivity, and greatly if their masses differ widely.", "The conductivity is a mean over directions, for the perfect lattice as it is at 0 K, whether or not that survives to this temperature.", "The force constants were fitted to the forces in 36 randomly displaced supercells, with Born charges found by perturbation theory with PBEsol, on the crystal as relaxed in that.", "The strongest bonds set the cubic forces' share, which says little of a loosely held atom.", "The carriers' medians are weighted by the heat that each mode carries, and that of the free path needn't be the product of the other two. These medians follow whichever modes still carry the heat, so more scattering can raise them.", "Branches are counted from the lowest at each wavevector.", "The phonons' mesh has 75 wavevectors, and a listed mode's share of the heat is that of all its equivalent wavevectors together. The modes nearest Γ also stand for the longer waves that the mesh misses, so their shares, and those of the lowest frequencies, depend on the mesh. The four-phonon rates are sampled at random, so the lifetime and share of a mode that is scattered mostly that way can be far off.", "Tunnelling between branches is in the conductivity, and is left out of the shares of the heat and of the medians.", "An element's sites are numbered in the order in which the structure lists them.", "The heat capacity and the diffusivity too are the vibrations' alone.", "Wavevectors q are in the reciprocal axes of the conventional cell.", "The remaining notes are on the crystal's structure and ground state.", "The gap in r²SCAN is typically 20 to 30% too narrow, by our tests.", "r²SCAN can choose the wrong magnetic order, or give one to a crystal that really has none."], "caution": "The crystal's structure or ground state is in some doubt; see the notes after the results.", "structure": {"cell": {"a": 18.364, "b": 7.23, "c": 5.525}, "sites": [["Gd", "4c", 0.0191, 0.25, 0.0235], ["Gd", "4c", 0.216, 0.25, 0.0287], ["Gd", "8d", 0.0986, 0.0059, 0.5285], ["Ge", "4c", 0.3191, 0.25, 0.4909], ["O", "4c", 0.1206, 0.25, 0.274], ["O", "4c", 0.122, 0.25, 0.774], ["O", "4c", 0.3358, 0.25, 0.807], ["O", "4c", 0.3993, 0.25, 0.3126], ["O", "8d", 0.0086, 0.5241, 0.259], ["O", "8d", 0.2277, 0.5578, 0.8722]], "relaxed_in": "r²SCAN", "starting_structure": "a guess, made by putting other elements into another crystal's structure, and relaxing or resizing it with learned potentials"}, "values": {"conductivity_W_per_m_K": 2.8, "conductivity_by_axis_W_per_m_K": {"a": 2.2, "b": 3.1, "c": 3.3}, "isotopically_pure_conductivity_W_per_m_K": 2.9, "conductivity_in_100_nm_grains_W_per_m_K": 2.3, "conductivity_by_axis_within_one_100_nm_grain_W_per_m_K": {"a": 1.6, "b": 2.5, "c": 2.7}, "frequency_below_which_heat_is_carried_in_100_nm_grains_cm-1": {"50%": 69, "90%": 197}, "percent_of_heat_by_the_lowest_three_branches_in_100_nm_grains": 26, "lattice_thermal_diffusivity_mm2_per_s": 1.2, "isochoric_heat_capacity_MJ_per_m3_K": 2.34, "heat_carriers": {"median_free_path_nm": 16, "median_speed_km_per_s": 2.2, "median_lifetime_ps": 7.4, "percent_of_heat_capacity_that_carries_half_the_heat": 1.1}, "frequency_below_which_heat_is_carried_cm-1": {"50%": 61, "90%": 168}, "percent_of_heat_by_frequency_cm-1": {"0 to 50": 42, "50 to 100": 36, "100 to 150": 10, "150 to 200": 4, "200 to 250": 1, "250 to 300": 1, "300 to 350": 2, "over 350": 4}, "percent_of_heat_by_branch": {"1": 13, "2": 15, "3": 6, "4": 8, "5": 6, "6": 6, "7 to 156": 47}, "modes_that_carry_the_most_heat": [{"branch": 9, "at": "q = (1/3, 0, 1/5)", "equivalent_wavevectors": 4, "frequency_cm-1": 73, "speed_km_per_s": 4.3, "lifetime_ps": 10, "percent_of_heat": 5.0}, {"branch": 2, "at": "q = (1/3, 0, 0)", "equivalent_wavevectors": 2, "frequency_cm-1": 17, "speed_km_per_s": 2.7, "lifetime_ps": 72, "percent_of_heat": 3.6}, {"branch": 1, "at": "q = (1/3, 0, 0)", "equivalent_wavevectors": 2, "frequency_cm-1": 16, "speed_km_per_s": 2.6, "lifetime_ps": 73, "percent_of_heat": 3.4}, {"branch": 1, "at": "q = (0, 1/5, 0)", "equivalent_wavevectors": 2, "frequency_cm-1": 24, "speed_km_per_s": 2.5, "lifetime_ps": 43, "percent_of_heat": 3.3}, {"branch": 1, "at": "q = (1/3, 1/5, 0)", "equivalent_wavevectors": 4, "frequency_cm-1": 26, "speed_km_per_s": 2.4, "lifetime_ps": 28, "percent_of_heat": 3.2}, {"branch": 2, "at": "q = (1/3, 1/5, 0)", "equivalent_wavevectors": 4, "frequency_cm-1": 28, "speed_km_per_s": 2.3, "lifetime_ps": 30, "percent_of_heat": 3.1}, {"branch": 2, "at": "q = (0, 0, 1/5)", "equivalent_wavevectors": 2, "frequency_cm-1": 32, "speed_km_per_s": 2.5, "lifetime_ps": 27, "percent_of_heat": 2.9}, {"branch": 6, "at": "q = (0, 1/5, 0)", "equivalent_wavevectors": 2, "frequency_cm-1": 49, "speed_km_per_s": 4.5, "lifetime_ps": 12, "percent_of_heat": 2.8}], "heat_capacity_weighted_anharmonic_linewidth_percent_of_frequency": 2.3, "cubic_forces_at_classical_thermal_displacements_percent_of_harmonic": 15, "four_phonon_percent_of_heat_carrying_phonons_scattering": 20, "tunnelling_percent_of_conductivity": 16}, "ground_state": {"method": "r²SCAN", "program": "dft", "energy_above_hull_meV_per_atom": 0, "magnetic_order": "antiferromagnetic", "kind_of_order_is_decided_in_this_method": false}, "notes_on_the_results": {"notes": ["The forces are those of the antiferromagnetic state that was calculated, at 0 K. Its spins then have less symmetry than the crystal, so the fit averages the force constants over their domains, and misses the harmonic forces by 0.2%. Heat that the spins carry is left out, and so is their scattering of phonons. That scattering would lower the lattice's part, above all where the spins are disordered. In our test at 300 K, MnF₂, MnO and MnTe, and NiO and Fe₂O₃ with a U, came out at 0.7 to 1.4 times their measured conductivities, but Cr₂O₃ at 3.4 times.", "The conductivity would be 28% higher without four-phonon scattering, and 1% lower in the relaxation-time approximation.", "Our own correction for the longest sound waves, which phono3py's mesh samples poorly, gives 12% of the conductivity.", "The grains' walls are taken to scatter every phonon. The conductivity in grains includes 0.47 W/(m K) of tunnelling, which was calculated again with the walls' scattering added to the modes' widths. The values by axis within one grain include tunnelling.", "Tunnelling isn't calculated again for the mean values without four-phonon scattering and with one isotope of each element, but is held at 0.47 W/(m K).", "By the fitted force constants, the lowest optical mode at Γ is 27 cm⁻¹, moving the atoms mostly along a, with 78% of its kinetic energy on Gd (77% on Gd3) and 21% on O (10% on O6); and the lowest mode of the waves that double the cell, at q = (1/2, 0, 0), is 24 cm⁻¹, moving the atoms mostly along c, with 76% of its kinetic energy on Gd (37% on Gd3 and 19% on Gd2) and 16% on O. Under 40 cm⁻¹ the fit can be off by tens of cm⁻¹, and can hide a weak instability. A mode can be low because its atoms are heavy, so these shares needn't show which atom is held most loosely.", "A separate calculation of its harmonic spectrum, by frozen waves, found no imaginary mode at its own wavevectors.", "The remaining notes are on the crystal's structure and ground state.", "The magnetic order is undecided, since the lowest states are too close to rank with confidence."]}, "run_times": {"this_property": ["Drawing of randomly displaced supercells: 6 s on 4 vCPUs (AMD EPYC).", "r²SCAN single point, 40 runs (spin-polarised): from 41 s (156 atoms, 2 k-points) to 6.7 min (260 atoms, 3 k-points) on 16 vCPUs (AMD EPYC), summing to 95 min.", "PBEsol single point, 2 runs (52 atoms, spin-polarised): 26 s (16 k-points) and 95 s (64 k-points) on 16 vCPUs (AMD EPYC).", "PBEsol relaxation (52 atoms, 16 k-points, spin-polarised, 7 steps): 57 s on 16 vCPUs (AMD EPYC).", "PBEsol single point with band energies, 2 runs (52 atoms, 64 k-points, spin-polarised): 2.5 min (bands at 21 k-points) and 2.8 min (bands at 44 k-points) on 16 vCPUs (AMD EPYC).", "PBEsol DFPT permittivity and Born charges with their ground state (52 atoms, 24 k-points, further k-points of its own for the field's response, spin-polarised): 6.0 min on 16 vCPUs (AMD EPYC).", "phono3py and FourPhonon, phonon Boltzmann transport with three-phonon scattering and randomly sampled four-phonon processes, after a fit of force constants to given forces (52 atoms, 75 three-phonon q-points): 14 min on 16 vCPUs (AMD EPYC).", "Together these used 33 vCPU-hours."]}}